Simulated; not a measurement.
{"formula": "ScTiSbO6", "space_group": "P-31c", "property": "point defect", "of": {"defect": "N on O's site"}, "method": {"name": "HSE06 supercell at one k-point, with the atoms held where r²SCAN left them after a search in PBEsol, and corrected for its size", "program": "VASP 6.6.1, with our DFT code for the band gap and the permittivities, and pydefect 0.10.1 for the correction"}, "notes": ["Charges from +3 to −1 were calculated, in a supercell of 72 atoms whose images lie 10.2 Å apart. There, at one mean-value k-point, away from Γ, VASP relaxed 15 defect structures with PBEsol, and then, with r²SCAN, the best at each charge that the defect held. A relaxation stops, often at its first step in the second functional, once it is predicted to gain under 4 meV more in the first or 8 meV in the second, and that gain is counted. One that runs out of steps may have up to 50 meV left. The size correction (after Kumagai and Oba) uses a static permittivity of 27 to 28 by axis.", "Only the nearest neighbours are listed, so longer bonds may be left out.", "In such a compound of Ti, HSE06's gap may be too wide as well as too narrow, and the levels' depths err with it.", "The remaining notes are on the crystal's structure and ground state.", "In a wide-gap oxide of Ti, V, Nb, Ta, Mo or W, the gap in r²SCAN is typically 0 to 15% below the measured edge of absorption, by our tests."], "caution": "Some of these results are doubtful; see the notes after them.", "values": {"host_band_gap_eV": 4.44, "stable_charges": null, "transition_levels": [{"charges": "+3/+2", "above_valence_band_eV": 1.26, "below_conduction_band_eV": 3.18}, {"charges": "+2/0", "above_valence_band_eV": null, "below_conduction_band_eV": null}, {"charges": "0/-1", "above_valence_band_eV": 2.25, "below_conduction_band_eV": 2.19}]}, "structure": {"cell": {"a": 5.103, "c": 9.12}, "sites": [["Sc", "2b", 0, 0, 0], ["Ti", "2c", "1/3", "2/3", 0.25], ["Sb", "2d", "2/3", "1/3", 0.25], ["O", "12i", 0.0025, 0.3497, 0.1334]], "relaxed_in": "r²SCAN", "starting_structure": "a calculated one from the Alexandria database"}, "ground_state": {"method": "r²SCAN", "program": "our DFT code", "energy_above_hull_meV_per_atom": 58, "magnetic_order": "none"}, "notes_on_the_results": {"notes": ["VASP then ran HSE06 on five of the defect's structures and on the perfect cell, with the atoms held. Those are the states that were stable in r²SCAN or might become so, and the hybrid hasn't tested any other charge. The valence-band top is the perfect cell's highest level, moved by r²SCAN's step from its k-point to the true top, and the gap of 4.4 eV is HSE06's by our DFT code. These values leave out spin–orbit coupling, which hardly changes the ground state's gap.", "At a charge of +1 it was run only without spin, between two states that have spin. So a lower state there may have been missed, and the level that skips it isn't settled.", "As the Fermi level rises through the gap, the defect's charge seems to go from +3 to +2, then 0, then −1. (+3/+2) lies 1.26 eV above the valence-band top and 3.18 eV below the conduction-band bottom. (+2/0) isn't settled, and came out 1.88 eV above the valence-band top and 2.55 eV below the conduction-band bottom. It takes more than one electron at once, but there the charge +1 lies 0.06 eV higher, so near that a negative U isn't shown. (0/−1) lies 2.25 eV above the valence-band top and 2.19 eV below the conduction-band bottom.", "Counting from the valence-band top, the study from r²SCAN's energies, in the same gap, has (+3/+2) at 1.14 eV; (+2/0) at 1.75 eV; (0/−1) at 2.26 eV.", "At a charge of −1, it has 1 Ti at 1.85 Å, 1 Sb at 1.98 Å and 1 Sc at 2.11 Å, where O had 1 Ti at 1.97 Å, 1 Sb at 1.98 Å and 1 Sc at 2.15 Å. At a charge of 0, with one unpaired electron and 76% of the atoms' spin on one N, it has 1 Sb at 2.03 Å, 1 Ti at 2.04 Å and 1 Sc at 2.20 Å, where O had 1 Ti at 1.97 Å, 1 Sb at 1.98 Å and 1 Sc at 2.15 Å. At a charge of +2, with one unpaired electron and 63% of the atoms' spin on one N, it has 1 O at 1.34 Å and 1 Sc at 2.34 Å, where O had 1 Ti at 1.97 Å, 1 Sb at 1.98 Å and 1 Sc at 2.15 Å (of which 1 Ti is now 2.62 Å away and 1 Sb is now 2.24 Å away), and lies 0.8 Å off the site, and one O atom has moved 0.8 Å towards the defect's site. At a charge of +3, it has 1 O at 1.23 Å and 1 Sc at 2.35 Å, where O had 1 Ti at 1.97 Å, 1 Sb at 1.98 Å and 1 Sc at 2.15 Å (of which 1 Ti is now 2.85 Å away and 1 Sb is now 2.34 Å away), and lies 0.8 Å off the site, and one O atom has moved 1.0 Å towards the defect's site.", "At a charge of +3, HSE06 leaves a force of 1.3 eV/Å, net of any in the perfect cell, on an atom, so that state might gain up to some tenths of an eV by relaxing."], "on_the_method": {"known_error": "Only two deep acceptors' levels were checked, which were 0.06 and 0.13 eV deeper than measured."}}, "run_times": {"this_property": ["Our DFT code, r²SCAN single point (18 atoms, 48 k-points): 11 s on 4 vCPUs (Intel Xeon).", "Our DFT code, HSE06 single point with band energies (18 atoms, 32 k-points, bands at 1 k-point): 31 s on 16 vCPUs (Intel Xeon).", "Our DFT code, r²SCAN single point with band energies (18 atoms, 144 k-points, bands at 4 k-points): 23 s on 4 vCPUs (Intel Xeon).", "Our DFT code, r²SCAN DFPT Γ-point phonons, permittivity and Born charges with their ground state (18 atoms, 48 k-points, further k-points of its own for the field's response): 26 s on 16 vCPUs (AMD EPYC).", "pydefect, finite-size charge corrections, 20 runs: 1 to 3 s each on 4 vCPUs (AMD EPYC), summing to 40 s.", "Its runs, timed or not, include those on the perfect crystal, and the semilocal search for the defect's structures."]}}